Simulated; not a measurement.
{"formula": "Cu5O2(AsO4)2", "space_group": "P-1", "property": "surface energy and band edges", "of": {"face": "(1 1 0)", "termination": "CuO, with O at 0.18 Å beneath it as cut"}, "method": {"name": "r²SCAN on a slab, with HSE06 for the band edges that are marked so", "program": "dft", "known_error": "Magnets with a gap are untested, and on ten faces of other crystals ionisation energies were on average 0.8 eV too low in r²SCAN and 0.4 eV off in HSE06, and up to 1.7 and 1.1 too low."}, "notes": ["The slab was started in the crystal's magnetic order, and no other was tried at the face.", "The moments are sizes, for each element's outermost atoms, however deep those lie. Each is within a sphere whose radius is about 0.4 of its atom's shortest bond, so a change in that bond at the face changes the value by that alone.", "The slab's atoms weren't shaken in DFT, so any distortion that orders the orbitals at the face may have been missed. In our tests with a U on six faces whose ions have a choice of orbitals, shaking lowered two surface energies, by 12 and 23%.", "The slab is bare and stoichiometric. A learned potential (PET-OMat) chose its cut and starting positions, from which r²SCAN relaxed it, with its middle held. A reconstruction may have been missed.", "The remaining notes are on the crystal's structure and ground state.", "r²SCAN can choose the wrong magnetic order, or give one to a crystal that really has none."], "caution": "Some of these results are doubtful; see the notes after them.", "structure": {"cell": {"a": 5.133, "b": 6.236, "c": 6.3, "alpha": 100.51, "beta": 96.12, "gamma": 95.13}, "sites": [["Cu", "1a", 0, 0, 0], ["Cu", "2i", 0.1396, 0.6632, 0.2206], ["Cu", "2i", 0.2586, 0.1238, 0.5563], ["As", "2i", 0.4088, 0.6636, 0.7716], ["O", "2i", 0.0174, 0.9424, 0.2849], ["O", "2i", 0.1962, 0.436, 0.6655], ["O", "2i", 0.2838, 0.3902, 0.1508], ["O", "2i", 0.2924, 0.8079, 0.9912], ["O", "2i", 0.4215, 0.8164, 0.5723]], "relaxed_in": "r²SCAN", "starting_structure": "a calculated one from the Materials Project", "slab": {"atoms": 102, "thickness_A": 22.2, "surface_cell": {"a": 6.3, "b": 8.42, "gamma": 86.0}}}, "values": {"surface_energy_J_per_m2": 0.47, "ionisation_energy_eV": 6.25, "electron_affinity_eV": 5.49, "ionisation_energy_hse06_eV": 7.53, "electron_affinity_hse06_eV": 4.45, "gap_at_face_eV": 0.76, "tensile_surface_stress_averaged_over_directions_N_per_m": 0.0, "outer_atoms_move_out_from_slab_middle_A": {"O": 0.18, "Cu": -0.38}, "moment_within_spheres_of_topmost_atoms_μB": {"Cu": 0.61}, "their_moment_within_spheres_in_the_crystal_μB": {"Cu": 0.65}}, "ground_state": {"method": "r²SCAN", "program": "dft", "energy_above_hull_meV_per_atom": 15, "magnetic_order": "antiferromagnetic"}, "notes_on_the_results": {"notes": ["Relaxing forms new Cu–O bonds of 1.91 Å in place of severed ones.", "It moves O atoms by up to 2.0 Å, so the values are of a face that has rearranged, and may no longer end as it was cut.", "The cut breaks 11.3 Cu–O (1.94 to 2.03 Å) bonds per nm², besides 3.8 Cu–O (2.68 Å) contacts, for the two new faces together.", "The remaining notes are on the crystal's structure and ground state.", "Without a U, the gap in r²SCAN of a compound with moments on an open d shell can be several times too narrow."]}, "run_times": {"this_property": ["The learned potential PET-OMat, first guess at the structure, which DFT may not use (34 atoms): 15 s on 4 vCPUs (Intel Xeon).", "The learned potential PET-OMat, screening and relaxations of candidate slabs, 5 runs: from 9 s (at most 96 atoms) to 18 min (at most 183 atoms, 12 faces) on 16 vCPUs, summing to 31 min.", "r²SCAN relaxation in a fixed cell, 2 runs (12 k-points, spin-polarised, cell with vacuum): 3.8 min (68 atoms, 8 steps) and 6.1 min (102 atoms, 7 steps) on 16 vCPUs (Intel Xeon).", "r²SCAN single point, 3 runs (spin-polarised): from 44 s (34 atoms, 100 k-points) to 2.7 min (68 atoms, 20 k-points, cell with vacuum) on 16 vCPUs, summing to 4.6 min.", "r²SCAN single point (102 atoms, 20 k-points, spin-polarised, cell with vacuum): 10 s on one H100 GPU.", "r²SCAN single point with band energies, 4 runs (spin-polarised): from 16 s (34 atoms, 24 k-points, bands at 1 k-point) to 15 min (204 atoms, 8 k-points, bands at 17 k-points, cell with vacuum) on 16 vCPUs (AMD EPYC), summing to 24 min.", "HSE06 single point with band energies (34 atoms, 24 k-points, bands at 2 k-points, spin-polarised): 68 s on 32 vCPUs (AMD EPYC).", "r²SCAN single point, 7 runs (spin-polarised): from 35 s (68 atoms, 6 k-points, cell with vacuum) to 6.0 min (204 atoms, 8 k-points, cell with vacuum) on 16 vCPUs (AMD EPYC), summing to 16 min.", "HSE06 single point, 2 runs (68 atoms, 6 k-points, spin-polarised, cell with vacuum): 5.8 to 6.8 min each on 16 vCPUs (AMD EPYC).", "r²SCAN relaxation in a fixed cell, 4 runs (spin-polarised, cell with vacuum): from 1.7 min (102 atoms, 9 k-points, 3 steps) to 5.4 min (204 atoms, 6 k-points, 5 steps) on 16 vCPUs (AMD EPYC), summing to 15 min.", "r²SCAN single point with band energies (34 atoms, 60 k-points, bands at 1 k-point, spin-polarised): 28 s on 16 vCPUs (Intel Xeon).", "Together these used 31 vCPU-hours and 10 s of an H100.", "These runs were for 3 cuts of its faces together."]}}